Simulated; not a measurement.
{"formula": "MoPt9In2", "space_group": "P4/mmm", "property": "magnetic ground state among collinear orders", "method": {"name": "r²SCAN", "program": "dft", "known_error": "On metals with no moment on V to Ni or in an f shell in our tests, it told rightly whether a magnet has a net moment or is an antiferromagnet in 4 of 7, gave moments to 7 of 18 that have no magnetic order, and made weak magnets' moments several times too large. Its competing phases and elements may have used any of our builds. Put on one zero, their energies agreed within 0.13 meV per atom in nine of ten, but about one magnetic run in fifty ended in another state."}, "notes": ["The moments are spins alone, and a site's is that within a sphere whose radius is about 0.4 of its atom's shortest bond.", "The values with spin–orbit coupling rest on a further run, with no atom moved and the spins started along c. All the others leave it out.", "r²SCAN can give a metal moments that are too large, or that the real one lacks, and can choose the wrong order."], "caution": "Some of these results are doubtful; see the notes after them.", "structure": {"cell": {"a": 3.987, "c": 11.985}, "sites": [["Mo", "1a", 0, 0, 0], ["Pt", "1c", 0.5, 0.5, 0], ["Pt", "2e", 0, 0.5, 0.5], ["Pt", "2h", 0.5, 0.5, 0.3292], ["Pt", "4i", 0, 0.5, 0.1573], ["In", "2g", 0, 0, 0.3341]], "relaxed_in": "r²SCAN", "starting_structure": "a calculated one from the Alexandria database"}, "values": {"magnetic_order": "antiferromagnetic", "kind_of_order_is_decided_in_this_method": false, "net_moment_μB_per_formula_unit": 0.0, "site_moments_μB": {"Mo": [0.73, -0.73]}, "with_spin_orbit": {"sizes_of_spin_moments_μB": {"Mo": 0.67}}, "without_it_on_the_same_k_points": {"sizes_of_spin_moments_μB": {"Mo": 0.68}}, "list_of_orders": [{"order": "the ground state's order (spins opposed in none of the Mo–Mo pairs at 3.99 Å and all at 11.98 Å)", "energy_meV_per_magnetic_atom": -2.0}, {"order": "parallel spins", "energy_meV_per_magnetic_atom": 0}, {"order": "spins opposed in all of the Mo–Mo pairs at 3.99 Å and all at 11.98 Å (0.5 μB on Mo)", "energy_meV_per_magnetic_atom": 24}, {"order": "spins opposed in all of the Mo–Mo pairs at 3.99 Å and none at 11.98 Å (0.5 μB on Mo)", "energy_meV_per_magnetic_atom": 26}]}, "ground_state": {"method": "r²SCAN", "program": "dft", "energy_above_hull_meV_per_atom": 0}, "notes_on_the_results": {"notes": ["By their coarse meshes of k-points, the list's energies can be several meV off.", "The magnetic order is undecided, since the lowest states are too close to rank with confidence. One of them has a net moment of 0.8 μB per formula unit, and the values are for another. Spins are parallel out to 11.96 Å, and opposed in all of the Mo–Mo pairs at 11.98 Å and in none at 12.61 Å. The spins form alternating (001) layers, 12.0 Å apart.", "This is the lowest state found from eight collinear starts. The list's distances and energies, per Mo, are from rougher runs with fewer k-points, on the structure relaxed from parallel spins. With the full k-points, and relaxed only where that promised a gain, this state lies 2.5 meV per Mo below parallel spins. Relaxing this order promised next to no gain, so its structure is the one to which the parallel start relaxed. The list leaves out the state without moments, which lies at +52."]}}